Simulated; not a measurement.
{"formula": "Ni2Ta9S6", "space_group": "P-62m", "property": "surface energy and work function", "of": {"face": "(2 1 -3 0)", "terminations": ["S, with Ta at 0.61 Å, S at 1.44 Å, S (out of Ta2S) at 2.05 Å, Ta at 2.38 Å, half a plane of Ta at 2.87 Å, Ta (out of TaS) at 3.04 Å, S at 3.32 Å, Ni at 3.53 Å and Ta at 3.93 Å beneath it as cut", "S, with S (out of TaS) at 0.73 Å, half a plane of Ta at 0.89 Å, 2 Ta (out of Ta2S) at 1.71 Å, NiTa at 2.45 Å, Ta at 2.55 Å, S at 2.87 Å, S at 3.32 Å, Ni at 3.57 Å and TaS at 4.05 Å beneath it as cut"]}, "method": {"name": "r²SCAN on a slab", "program": "dft", "known_error": "In our r²SCAN tests, work functions were 0.2 eV too low on average and up to 0.7 (37 faces of 16 crystals), and five elements' mean surface energies within 21% of measurement; compounds' are untested."}, "notes": ["The slab has no spin, so any moment that Ni would take up at the face is left out.", "The surface stress is rough: in our test on one face of a metal, it went from 0.8 to 1.9 N/m with the mesh and the thickness.", "The cut isn't flat, but goes round some atoms.", "The cut breaks 16.5 Ta–Ta (3.07 to 3.50 Å), 9.9 Ta–S (2.39 to 2.52 Å) and 3.3 Ni–Ta (2.97 Å) bonds per nm², for the two new faces together.", "The slab's two sides differ, so its energy and stress are their means, and any pair of numbers is in the order of the terminations.", "The slab is bare and stoichiometric. A learned potential (PET-OMat) chose its cut and starting positions, from which r²SCAN relaxed it, with its middle held. A reconstruction may have been missed, and no other thickness was tried.", "The values leave out spin–orbit coupling."], "structure": {"cell": {"a": 10.145, "c": 3.387}, "sites": [["Ni", "2c", "1/3", "2/3", 0], ["Ta", "3f", 0.4538, 0, 0], ["Ta", "6k", 0.199, 0.737, 0.5], ["S", "3f", 0.7037, 0, 0], ["S", "3g", 0.2712, 0, 0.5]], "relaxed_in": "r²SCAN", "starting_structure": "a calculated one from the Materials Project", "slab": {"atoms": 68, "thickness_A": 13.3, "surface_cell": {"a": 3.39, "b": 26.84, "gamma": 90.0}}}, "values": {"mean_surface_energy_J_per_m2": 1.5, "work_function_eV": [4.5, 3.93], "mean_tensile_surface_stress_averaged_over_directions_N_per_m": -0.1, "outer_atoms_move_out_from_slab_middle_A": [{"S": 0.2}, {"S": -0.12}]}, "ground_state": {"method": "r²SCAN", "program": "dft", "energy_above_hull_meV_per_atom": 0, "magnetic_order": "none"}, "run_times": {"this_property": ["The learned potential PET-OMat, first guess at the structure, which DFT may not use (17 atoms): 7 s on 4 vCPUs (Intel Xeon).", "The learned potential PET-OMat, screening and relaxations of candidate slabs, 4 runs: from 54 s (at most 112 atoms, 1 face) to 2.9 min (at most 112 atoms, 8 faces) on 16 vCPUs, summing to 8.0 min.", "r²SCAN relaxation in a fixed cell, 2 runs (cell with vacuum, 6 steps): 55 s (34 atoms, 44 k-points) and 3.0 min (68 atoms, 22 k-points) on 16 vCPUs (AMD EPYC).", "r²SCAN single point (34 atoms, 96 k-points, cell with vacuum): 5 s on one H100 GPU.", "r²SCAN single point, 3 runs: from 64 s (17 atoms, 768 k-points) to 7.1 min (68 atoms, 48 k-points, cell with vacuum) on 16 vCPUs, summing to 10 min.", "r²SCAN single point, 2 runs (17 atoms): 2.7 min (832 k-points) and 6.5 min (960 k-points) on 4 vCPUs.", "r²SCAN relaxation in a fixed cell, 2 runs (cell with vacuum, 7 steps): 2.8 min (51 atoms, 33 k-points) and 6.2 min (68 atoms, 22 k-points) on 16 vCPUs (AMD EPYC).", "r²SCAN single point, 2 runs (cell with vacuum): 1.7 min (51 atoms, 64 k-points) and 2.9 min (68 atoms, 48 k-points) on 16 vCPUs (AMD EPYC).", "Together these used 10 vCPU-hours and 5 s of an H100.", "These runs were for 4 cuts of its faces together."]}}